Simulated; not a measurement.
{"formula": "SrCoRhAs2", "space_group": "I-4m2", "property": "magnetic moments under pressure", "method": {"name": "r²SCAN, from cells of slightly less and more volume with the shape and atoms relaxed, at 0 K", "program": "dft", "known_error": "In our tests of r²SCAN on three strongly magnetic metals, the net moment's fall with pressure was within 12% of the measured one in two of them, but three times too small in YFe₂, and in 29 crystals whose d ln m/d ln V was 1 or more, another meta-GGA found no magnetic order in half, and typically differed by a factor of two in the rest."}, "notes": ["The remaining notes are on the crystal's structure and ground state.", "r²SCAN puts the magnetic metals Cr, Fe and Co too low in energy beside many of their compounds, so one that has been made can seem unstable, most of all where that element is among its competing phases.", "r²SCAN can give a metal moments that are too large, or that the real one lacks, and can choose the wrong order."], "structure": {"cell": {"a": 4.082, "c": 11.632}, "sites": [["Sr", "2a", 0, 0, 0], ["Co", "2c", 0, 0.5, 0.25], ["Rh", "2d", 0, 0.5, 0.75], ["As", "4e", 0, 0, 0.358]], "relaxed_in": "r²SCAN", "starting_structure": "a calculated one from the Alexandria database"}, "values": {"log_moment_slope_with_log_volume": 0.91, "hydrostatic_bulk_modulus_GPa": 71.9}, "ground_state": {"method": "r²SCAN", "program": "dft", "energy_above_hull_meV_per_atom": 7, "magnetic_order": "antiferromagnetic"}, "notes_on_the_results": {"notes": ["With 2% less and more volume (steps of 0.02 in ln V), and the shape and atoms relaxed, in the same magnetic order, the pressure changes by +1.49 and −1.39 GPa, which is a bulk modulus of 71.9 GPa. Each 1% of volume changes a by 0.22% and c by 0.57%.", "The integral of the spin density's size, which is 0.37 μB per atom, changes by −1.84% when squeezed and by +1.81% when stretched, so d ln m/d ln V is 0.91."]}, "run_times": {"this_property": ["r²SCAN relaxation in a fixed cell, 8 runs (10 atoms, 432 k-points, spin-polarised): from 19 s (1 step) to 2.2 min (3 steps) on 16 vCPUs (AMD EPYC), summing to 5.4 min."]}}